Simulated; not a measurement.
{"formula": "Na4Sc3CrTe8", "space_group": "R-3m", "property": "magnetic ordering temperature, exchange couplings and magnons", "method": {"name": "r²SCAN+rVV10 fit to collinear orders' energies, with a classical Monte Carlo", "program": "The DFT code and UppASD 6.0.2", "known_error": "On insulators in our tests, it came within a quarter of the measured ordering temperature for 8 of 17, and was mostly too high."}, "notes": ["These values belong to the calculated collinear order, which may well not be the real one, and another order would have others.", "The couplings are from the energies of collinear orders, with the relaxed crystal held. 6 runs were made, in cells of up to 32 atoms. The k-meshes have 24 to 25 points.", "The model leaves out anisotropy, which can hold a collinear order against a small gain.", "The Curie–Weiss temperature is much rougher than an ordering temperature, and can have the wrong sign where couplings compete.", "A coupling's neighbours are the number of such pairs that an atom of its first site has, on average.", "With the same couplings, quantum spins S would have mean-field and Curie–Weiss temperatures (S + 1)/S times as large as these classical ones.", "For Cr, Mn, Fe and Ni, r²SCAN's couplings are about 1.2 to 2.2 times too strong (judging by Alaei et al., arXiv:2504.15764). Classical spins order too low, which partly hides that in the temperature.", "The values leave out spin–orbit coupling.", "The remaining notes are on the crystal's structure and ground state.", "The ground state's band edges weren't searched for again with spin–orbit coupling, so its gap with that may be too wide. The ground state's two gaps alone don't show whether spin–orbit coupling has inverted the bands.", "Without a U, the gap in r²SCAN+rVV10 of a compound with moments on an open d shell can be several times too narrow.", "With spin–orbit coupling a gap in r²SCAN+rVV10 is usually too narrow, unless the bands are inverted, so it needn't be nearer the real one than the gap without.", "r²SCAN+rVV10 can choose the wrong magnetic order, or give one to a crystal that really has none."], "caution": "Some of these results are doubtful; see the notes after them.", "structure": {"cell": {"a": 8.342, "c": 22.177}, "sites": [["Na", "3a", 0, 0, 0], ["Na", "9e", 0.5, 0, 0], ["Sc", "9d", 0.5, 0, 0.5], ["Cr", "3b", 0, 0, 0.5], ["Te", "6c", 0, 0, 0.2414], ["Te", "18h", 0.1609, 0.8391, 0.5723]], "relaxed_in": "r²SCAN+rVV10", "starting_structure": "a calculated one from the Alexandria database"}, "values": {"neel_temperature_K": null, "mean_field_temperature_K": null, "curie_weiss_temperature_K": -59, "model_keeps_the_order": false, "magnon_bandwidth_meV": null, "mean_spins_with_what_they_induce_μB": {"Cr": 3.0}, "chief_couplings": [{"pair": "Cr–Cr", "distance_Å": 8.34, "neighbours": 6, "spins": "67% opposed", "J_meV": -2.14}, {"pair": "Cr–Cr", "distance_Å": 8.82, "neighbours": 6, "spins": "67% opposed", "J_meV": -0.41}]}, "ground_state": {"method": "r²SCAN+rVV10", "program": "dft", "energy_above_hull_meV_per_atom": 20, "magnetic_order": "antiferromagnetic"}, "notes_on_the_results": {"notes": ["They are fitted to E = −Σ J e·e over pairs of unit vectors, so a positive J favours parallel spins. There are 2 couplings, out to 8.8 Å, which take in those of longer bonds. The fit misses the energies by 0.05 meV per spin, where those energies span 10 meV per spin.", "All of one atom's couplings add up to: Cr +5.11 meV. In such a sum each counts as positive where it favours this order. In the model, parallel spins lie 10 meV per spin above this order, with the structure held.", "Cooled in UppASD, the model ends in a spiral or canted state, 0.70 meV per spin below this order. That gain is 21.4% of the cooled state's energy. In that state the Cr–Cr pairs at 8.34 Å that are parallel in this order have a mean cosine of −0.50, and the Cr–Cr pairs at 8.34 Å that are opposed in this order have a mean cosine of −0.48.", "In a classical Monte Carlo (UppASD) the cooled state orders at 8.3 K, against 25 K in mean field. Since that state isn't the collinear order that was calculated, neither of its temperatures is given as a value. In one direction the order has next to no stiffness, so the Monte Carlo's figure depends much on the shape of the sample that was simulated, and isn't given as a value."]}, "run_times": {"this_property": ["r²SCAN+rVV10 single point, 6 runs (32 atoms, spin-polarised): from 7 s (25 k-points) to 42 s (24 k-points) on 16 vCPUs, summing to 2.1 min.", "UppASD, classical Heisenberg Monte Carlo temperature scan with the model's ground state (2 spins and 12 couplings per cell, supercells of some thousands of spins): 36 s on 16 vCPUs (AMD EPYC).", "Together these used 43 vCPU-minutes."]}}